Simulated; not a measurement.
{"formula": "K3ScV2O8", "space_group": "P-3m1", "property": "orbital make-up of the electronic states", "method": {"name": "r²SCAN, with Löwdin's projections of the states", "program": "our DFT code", "known_error": "In our tests on 61 crystals, our DFT code and VASP agreed within 0.05 eV on a centre and 1 point on a share nine times in ten, but another choice of orbitals often changes a share by 10 to 60% of itself, and typically moves a centre by 0.1 eV, or by 0.3 for an early metal's d and 0.7 for a metal's p."}, "notes": ["Our DFT code projects the states on free atoms' orbitals, made orthogonal by Löwdin's method, and our own script averages over energy, so counts and shares are approximate.", "A shell's centre is the mean energy of the middle 80% of its filled states, over all its element's atoms, and its marks are the means around their 10% and 90% points. Its count includes its share of the bonds, so a formally empty shell has one too.", "What a shell has below the lowest energy that is counted, as in the 2s bands of N, O and F, is left out, so its count can be short.", "Energies are from the valence-band top, and states are counted down to −12 eV, or −17 for K 3p. A shell may have gaps between its marks, so its centre is a mean and needn't be a level. Weight in a distant band can pull a mark far out, and the centre too.", "The shares of the highest filled and the lowest empty state are means over any states that are degenerate with them. Those within 0.3 eV can differ, since a flatter band nearby can outweigh that state.", "The rest of the states lies in shells that aren't named, such as most elements' outer s, or in no orbital, as between the atoms. Most metals' empty p shells aren't projected on, so their neighbours' counts and shares take in part of that weight.", "The d shell of Sc is wide enough to take in part of the neighbours' states, so its weight in the filled states can be too high.", "The remaining notes are on the crystal's structure and ground state.", "In a chromate or an alkali metal's vanadate, the gap in r²SCAN can be too wide, as four were by 15 to 23% in our tests."], "values": {"filled_shells": {"K 3p": {"electrons_per_atom": 6.0, "centre_eV": -11.29, "lower_mark_eV": -11.4, "upper_mark_eV": -11.2}, "Sc 3d": {"electrons_per_atom": 1.2, "centre_eV": -2.67, "lower_mark_eV": -3.4, "upper_mark_eV": -1.1}, "V 3d": {"electrons_per_atom": 3.0, "centre_eV": -2.89, "lower_mark_eV": -3.5, "upper_mark_eV": -2.1}, "O 2p": {"electrons_per_atom": 4.9, "centre_eV": -1.82, "lower_mark_eV": -3.3, "upper_mark_eV": -0.3}}, "shares_within_0.3_eV_of_the_valence_band_top_percent": {"O 2p": 98, "V 3d": 1, "the rest": 1}, "shares_within_0.3_eV_of_the_conduction_band_bottom_percent": {"V 3d": 60, "Sc 3d": 20, "O 2p": 16, "the rest": 4}, "shares_of_the_highest_filled_state_percent": {"O 2p": 99, "the rest": 1}, "shares_of_the_lowest_empty_state_percent": {"V 3d": 61, "Sc 3d": 24, "O 2p": 12, "the rest": 4}}, "structure": {"cell": {"a": 5.755, "c": 7.422}, "sites": [["K", "1a", 0, 0, 0], ["K", "2d", "1/3", "2/3", 0.317], ["Sc", "1b", 0, 0, 0.5], ["V", "2d", "1/3", "2/3", 0.7502], ["O", "2d", "1/3", "2/3", 0.9718], ["O", "6i", 0.1704, 0.8296, 0.6681]], "relaxed_in": "r²SCAN", "starting_structure": "a measured one from the Crystallography Open Database"}, "ground_state": {"method": "r²SCAN", "program": "our DFT code", "energy_above_hull_meV_per_atom": 0, "magnetic_order": "none"}, "notes_on_the_results": {"notes": ["The highest energy at which K 3p holds most of the states is −11.16 eV, and the next band begins 7.40 eV above that."]}, "run_times": {"this_property": ["Our DFT code, r²SCAN single point with density of states (14 atoms, 100 k-points, 968-point k-mesh for the density of states): 16 s on 16 vCPUs (AMD EPYC)."]}}